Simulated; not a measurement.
{"formula": "Zr3Ru4In", "space_group": "R-3m", "property": "orbital make-up of the electronic states", "method": {"name": "r²SCAN, with Löwdin's projections of the states", "program": "our DFT code", "known_error": "In our tests on 61 crystals, our DFT code and VASP agreed within 0.05 eV on a centre and 1 point on a share nine times in ten, but another choice of orbitals often changes a share by 10 to 60% of itself, and typically moves a centre by 0.1 eV, or by 0.3 for an early metal's d and 0.7 for a metal's p."}, "notes": ["Our DFT code projects the states on free atoms' orbitals, made orthogonal by Löwdin's method, and our own script averages over energy, so counts and shares are approximate.", "A shell's centre is the mean energy of the middle 80% of its filled states, over all its element's atoms, and its marks are the means around their 10% and 90% points. Its count includes its share of the bonds, so a formally empty shell has one too.", "Energies are from the Fermi level, and states are counted down to −12 eV, or −17 for Zr 4d, In 5s and In 5p. A shell may have gaps between its marks, so its centre is a mean and needn't be a level. Weight in a distant band can pull a mark far out, and the centre too.", "Densities of states are of both spins, and are converged to about 5%, except beside narrow peaks and in dips. Those at the Fermi level are averaged over about 0.1 eV, so beside a steep edge they take in its tail.", "The rest of the states lies in shells that aren't named, such as most elements' outer s, or in no orbital, as between the atoms. Most metals' empty p shells aren't projected on, so their neighbours' counts and shares take in part of that weight.", "These states are calculated without spin–orbit coupling, which would split In 5p."], "values": {"filled_shells": {"Zr 4d": {"electrons_per_atom": 2.9, "centre_eV": -2.48, "lower_mark_eV": -4.1, "upper_mark_eV": -0.8}, "Ru 4d": {"electrons_per_atom": 7.4, "centre_eV": -2.12, "lower_mark_eV": -3.7, "upper_mark_eV": -0.8}, "In 5s": {"electrons_per_atom": 1.1, "centre_eV": -6.39, "lower_mark_eV": -7.6, "upper_mark_eV": -1.7}, "In 5p": {"electrons_per_atom": 2.2, "centre_eV": -3.13, "lower_mark_eV": -4.7, "upper_mark_eV": -0.8}}, "states_at_the_fermi_level_per_eV_per_atom": 0.45, "mean_states_per_eV_per_atom_in_ranges_from_the_fermi_level": {"−1.5 to 0 eV": 1.1, "−0.3 to 0 eV": 0.57, "0 to 0.3 eV": 0.29, "0 to 1.5 eV": 0.39}, "shares_at_the_fermi_level_percent": {"Ru 4d": 41, "Zr 4d": 27, "In 5p": 8, "In 5s": 2, "the rest": 21}, "states_at_the_fermi_level_per_eV_per_atom_of_its_element": {"Zr 4d": 0.33, "Ru 4d": 0.37, "In 5s": 0.089, "In 5p": 0.3}}, "structure": {"cell": {"a": 4.588, "c": 22.378}, "sites": [["Zr", "3a", 0, 0, 0], ["Zr", "6c", 0, 0, 0.246], ["Ru", "6c", 0, 0, 0.1213], ["Ru", "6c", 0, 0, 0.3731], ["In", "3b", 0, 0, 0.5]], "relaxed_in": "r²SCAN", "starting_structure": "a calculated one from the Alexandria database"}, "ground_state": {"method": "r²SCAN", "program": "our DFT code", "energy_above_hull_meV_per_atom": 0, "magnetic_order": "none"}, "notes_on_the_results": {"notes": ["Within 1.5 eV of the Fermi level the density of states, per eV and atom and averaged over about 0.1 eV, is highest (1.91) at −1.20 eV. Within 1.5 eV of the Fermi level it is lowest (0.041) at +0.70 eV."]}, "run_times": {"this_property": ["Our DFT code, r²SCAN single point with density of states (8 atoms, 9×9×9 k-mesh, 17×17×17 k-mesh for the density of states): 33 s on 16 vCPUs (AMD EPYC)."]}}